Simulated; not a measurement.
{"formula": "Sr3BiFe2O9", "space_group": "P-3m1", "property": "Bader charges", "method": {"name": "r²SCAN+U (U = 2.5 eV on Fe), with Bader's analysis of the density", "program": "our DFT code", "known_error": "In our tests on over 100 crystals, our DFT code's and VASP's mean charges of an element differed by 0.01 e in the median, and by about 0.3 e at most, in perchlorates, where our DFT code's match a calculation with all the electrons."}, "notes": ["A Bader charge is not an oxidation state: in a salt it's usually smaller, and in an alloy it also counts how the atoms share the space.", "Our own script averages the atoms' charges, and gives any maximum of the density on a bond between two like atoms of a non-metal or metalloid to those atoms.", "Electrons between the atoms, as in an electride, count as an atom's unless the density has a maximum there.", "The values leave out spin–orbit coupling.", "The remaining notes are on the crystal's structure and ground state.", "r²SCAN+U can choose the wrong magnetic order, or give one to a crystal that really has none."], "caution": "The crystal's structure or ground state is in some doubt; see the notes after the results.", "structure": {"cell": {"a": 5.624, "c": 6.947}, "sites": [["Sr", "1a", 0, 0, 0], ["Sr", "2d", "1/3", "2/3", 0.3163], ["Bi", "1b", 0, 0, 0.5], ["Fe", "2d", "1/3", "2/3", 0.8438], ["O", "3e", 0.5, 0, 0], ["O", "6i", 0.1711, 0.8289, 0.676]], "relaxed_in": "r²SCAN+U (U = 2.5 eV on Fe)", "starting_structure": "a calculated one from the Alexandria database"}, "values": {"mean_charges_e": {"Sr": 1.64, "Bi": 2.6, "Fe": 1.97, "O": -1.27}, "mean_basin_volumes_Å3": {"Sr": 16.2, "Bi": 11.6, "Fe": 6.9, "O": 12.9}}, "ground_state": {"method": "r²SCAN+U", "program": "our DFT code", "energy_above_hull_meV_per_atom": 37, "magnetic_order": "antiferromagnetic"}, "notes_on_the_results": {"notes": ["The remaining notes are on the crystal's structure and ground state.", "The Fe ions lie on a symmetry axis and, by a rough count from the net moment, may have their d level partly filled, and no run started from a Jahn–Teller distortion that alternates from ion to ion. So r²SCAN+U could have missed a gap that needs such a distortion, or an order of the orbitals or charges.", "The ground state's Fermi level lies about 0.5 eV below a gap of about 0.8 eV, with 2 holes between them for every 30 atoms.", "The crystal comes out as a metal with its U, which suits insulators: a U favours moments, and an order of charges or orbitals that would open a gap can be missed."]}, "run_times": {"this_property": ["Our DFT code, r²SCAN+U single point with Bader charges (30 atoms, 432 k-points, spin-polarised): 59 s on 16 vCPUs (AMD EPYC)."]}}